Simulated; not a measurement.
{"property": "core-level binding energies and their shifts (XPS)", "surface": "bare TiN(100)", "species": "SiH2 (silylene), adsorbed whole. Its Si is bonded to 1 N of the surface; 2 of its H are each bonded to 1 Ti of the surface.", "structure_from": "r²SCAN+rVV10 in our DFT code relaxed it, after a search with a learned potential. It's the lowest structure found in which the adsorbate stays whole, and its reactions, which may lead lower, weren't searched for. In that functional it lies at -3.09 eV from the clean slab and the free adsorbate.", "series": ["Core levels after adsorption of SiHx on bare TiN(100), changing the number of H", "Core levels after adsorption of SiH2 on the metals, nitrides and oxides that meet in selective deposition, changing the surface"], "slab": "The slab was cut from the bulk crystal, with 4 atomic layers. The lowest 2 are held at the bulk's places. Here its cell has 52 Ti, 52 N, Si and 2 H in all, on 1.16 nm², which makes 0.86 of the added species per nm².", "definition": "A binding energy is the energy that takes one electron out of that atom's core shell, with the other electrons relaxed and the nuclei held, as in the main line of an X-ray photoelectron spectrum (XPS). It counts from the Fermi level. For a shift from a gas, the clean face's work function is added. A shift is this line less the other, so that a positive one is a higher binding energy. Its initial-state part is the change in the depth of the shell's Kohn–Sham level without a hole, and its final-state part is the rest, which is negative where the hole is better screened. Satellites, multiplets and vibrations are left out.", "method": "Plane-wave PAW DFT in VASP 6.6.1, in r²SCAN, RPBE and PBEsol, all on that one structure, with a cutoff of 450 eV, real-space projectors, Gaussian smearing of 0.15 eV, a Γ-centred 3×3 mesh, and the Coulomb kernel cut off across the vacuum. The PAW files are Ti_sv, N_GW, Si_GW and H. Each energy is the difference of two self-consistent total energies, with and without the hole (ΔSCF). The hole is spherical and has no spin, and the rest of the core is frozen. The runs have no spin. The electron goes to the Fermi level. Our own classical correction, for a charge and its mirror image with the calculated dipole, takes out the repulsion of the hole's periodic images. Charges are Bader's, from critic2, and count the hole's own. They're only a rough guide to a shift, since a hole makes its atom's basin swell, and the border between two atoms of one element moves easily. So a species' gain of Bader electrons overstates what the hole draws from the slab, most of all where its atom is bonded to the surface. A bond here is a distance within about 0.4 Å of the sum of two covalent radii.", "scale": "The calculation gives only differences, so each functional is made to match one measured line of each element, which no shift depends on: Si 2p3/2 at 107.1 eV in SiH4 gas (our estimate from the 107.3 eV that Ozaki et al., 2016 give for Si 2p, which we take for the doublet's centre); N 1s at 405.52 eV in NH3 gas (as given by Jana and Herbert, 2023); Ti 2p3/2 at 453.8 eV from the Fermi level in titanium (as given by the X-Ray Data Booklet).", "known_errors": "Our lab check was on faces of metals, clean and with atoms or small molecules. r²SCAN missed 19 measured shifts of the substrate's own top atoms by 0.07 eV on average, or 20% of their mean size (RPBE by 0.06 eV and PBEsol by 0.06 eV), and by 0.1 at most, and had the right sign in 15 of the 15 of 0.2 eV or more. It missed 34 binding energies by 0.20 eV on average, or 0.05% (RPBE by 0.26 eV and PBEsol by 0.27 eV), and by 0.7 at most. In a change of those from one species or surface to another it missed by 0.29 eV, or 23% of the changes' mean size. That met our own marks. It had no case like this one, with such a species on this sort of substrate, so these values' errors may be larger. The scale of Ti is set in a metallic crystal, and carries over to other materials less well. On such scales r²SCAN's binding energies of gases were off from measurements by -0.1 to +0.1 eV for Sn, -1.2 to -0.3 eV for Ti, -1.1 to -0.3 eV for Cr, +0.3 to +0.4 eV for Fe and +0.2 to +0.9 eV for Co (at most 0.3%), and no other element was tested. A distance between such a line and another element's has that error too, and shifts between like compounds should be surer. On the molecules by which we chose the PAW files, r²SCAN's shifts differed on average from those of all-electron PySCF, whose whole core relaxes, by 0.18 eV for Si (7%; 6 molecules; 0.11 eV in the final-state part alone), 0.04 eV for N (1%; 8 molecules; 0.02 eV in the final-state part alone) and 0.09 eV for Ti (3%; 3 molecules; 0.10 eV in the final-state part alone). In tests on Al, Cu or Ru, a line moved by 0.02 eV on average and 0.07 at most with the holes twice as far apart, at the same coverage (6 holes, in PBEsol); by 0.01 eV on average and 0.02 at most with a finer k-mesh (6 holes, in PBEsol); by 0.04 eV on average and 0.14 at most with a cutoff of 600 eV and exact projectors (6 holes, in r²SCAN). At the top of a tall species the holes' distance moved one by 0.11 eV. No thicker slab of a metal was tested. No shift of a surface species from a free molecule was checked against measurements, and such a one also has the error of the face's vacuum level. The lines are for this coverage, and include the field of the species in the other cells. In three PBEsol tests outside metals, a quarter of the coverage moved a line by 0.14 to 0.37 eV, or 14 to 27% of the species' change to the vacuum level. A line also depends on its structure: bonds 0.02 Å shorter moved one molecule's Hf 4f by 0.22 eV.", "substrate": {"about": "Its own lines are of a hole in a supercell of 128 atoms of the bulk crystal, at the slab's calculated lattice. The scales' crystals have lattices of their own, so even a pure metal's line can differ a little from the one that sets its scale.", "binding_energy_eV": {"Ti 2p3/2": {"r²SCAN": 454.73, "RPBE": 454.75, "PBEsol": 454.76}, "N 1s": {"r²SCAN": 397.22, "RPBE": 397.22, "PBEsol": 397.43}}, "clean_face's_work_function_eV": {"r²SCAN": 2.71, "RPBE": 2.63, "PBEsol": 2.91}, "work_function_with_the_species_in_r²SCAN_eV": 3.17}, "lines": [{"line": "Si 2p3/2", "atom": "Si1", "which_is": "Si in SiH2, bonded to 2 H, and to N of the surface", "atoms_like_it_with_itself": 1, "bond_lengths_ang": {"H": [1.59, 1.59], "surface N": [1.81]}, "height_over_the_clean_face's_outermost_heavy_atom_ang": 1.8, "binding_energy_eV": {"r²SCAN": 100.52, "RPBE": 100.48, "PBEsol": 100.53}, "shifts": [{"from": "free SiH2's Si bonded to 2 H", "eV": {"r²SCAN": -5.06, "RPBE": -5.19, "PBEsol": -4.98}, "initial-state_part_in_r²SCAN_eV": -1.18, "final-state_part_in_r²SCAN_eV": -3.88}], "in_r²SCAN": {"bader_charge_without_and_with_the_hole_e": [1.45, 0.94], "species'_gain_of_bader_electrons_with_the_hole": 0.91, "correction_for_the_hole's_images_already_included_eV": -0.01}}, {"line": "N 1s", "atom": "N2", "which_is": "surface N bonded to 5 Ti, and to Si of the species", "atoms_like_it_with_itself": 1, "bond_lengths_ang": {"Ti": [2.14, 2.19, 2.19, 2.22, 2.22], "species Si": [1.81]}, "height_over_the_clean_face's_outermost_heavy_atom_ang": 0.0, "binding_energy_eV": {"r²SCAN": 397.53, "RPBE": 397.49, "PBEsol": 397.7}, "shifts": [{"from": "the substrate's own line", "eV": {"r²SCAN": 0.31, "RPBE": 0.27, "PBEsol": 0.26}, "initial-state_part_in_r²SCAN_eV": 0.16, "final-state_part_in_r²SCAN_eV": 0.15}], "in_r²SCAN": {"bader_charge_without_and_with_the_hole_e": [-2.03, -1.65], "correction_for_the_hole's_images_already_included_eV": 0.0}}, {"line": "Ti 2p3/2", "atom": "Ti3", "which_is": "surface Ti bonded to 5 N and H", "atoms_like_it_with_itself": 2, "bond_lengths_ang": {"N": [2.05, 2.05, 2.13, 2.13, 2.19], "H": [2.05]}, "height_over_the_clean_face's_outermost_heavy_atom_ang": -0.1, "binding_energy_eV": {"r²SCAN": 454.79, "RPBE": 454.79, "PBEsol": 454.78}, "shifts": [{"from": "the substrate's own line", "eV": {"r²SCAN": 0.06, "RPBE": 0.03, "PBEsol": 0.02}, "initial-state_part_in_r²SCAN_eV": 0.13, "final-state_part_in_r²SCAN_eV": -0.07}], "in_r²SCAN": {"bader_charge_without_and_with_the_hole_e": [1.81, 1.43], "correction_for_the_hole's_images_already_included_eV": 0.0}}], "agreement_of_the_functionals": {"shifts_whose_sign_they_agree_on": 2, "shifts_whose_sign_they_disagree_on": 0, "other_shifts_within_0.1_eV_of_zero_in_one_or_more": 1, "their_mean_span": "0.10 eV, or 5% of the shifts' mean size"}, "clean_face's_top_atoms'_binding_energies_in_r²SCAN_eV": ["N bonded to 5 Ti, 0.0 Å deep: 396.83", "Ti bonded to 5 N, 0.2 Å deep: 454.80", "N bonded to 6 Ti, 2.2 Å deep: 397.44", "Ti bonded to 6 N, 2.2 Å deep: 454.55"], "structure": {"about": "In Å, with z along the outward normal. The atoms with lines are numbered, and the rest of the species and the slab's nearest atoms follow.", "cell_ang": [[10.77, 0.0, 0.0], [0.0, 10.77, 0.0], [0.0, 0.0, 19.0]], "atoms": ["Si1 0.00 0.00 0.00", "N2 -0.08 -0.12 -1.80", "Ti3 2.07 0.30 -1.91", "H 1.57 0.26 0.08", "H -0.35 1.55 0.08", "N 1.98 0.29 -3.96", "Ti -0.50 2.03 -1.91", "N 4.07 0.71 -1.81", "N 1.58 2.38 -1.85", "N 2.40 -1.80 -1.82", "Ti -0.09 -0.13 -3.94", "Ti -2.25 -0.57 -1.95", "Ti 0.33 -2.30 -1.95", "Ti 4.04 0.70 -3.97", "Ti 2.39 -1.77 -3.96", "N -2.58 1.52 -1.82", "Ti 1.56 2.34 -3.97", "Ti 3.64 2.78 -1.97", "Ti 4.48 -1.38 -1.97", "N -0.50 1.94 -3.96", "N -1.75 -2.62 -1.83", "N -2.16 -0.54 -3.95", "N 0.32 -2.20 -3.95", "N -0.92 4.02 -1.81", "N 3.64 2.77 -3.96", "N 4.47 -1.37 -3.96"]}, "run_times": ["the ground state of a slab in VASP, in PBEsol and then RPBE and then r²SCAN (107 atoms): 2,615 s on 16 vCPUs (Intel Xeon).", "a core hole of a slab in VASP, in PBEsol and then RPBE and then r²SCAN, 3 runs (107 atoms): 2,221 to 3,847 s each on 16 vCPUs (AMD EPYC, Intel Xeon)."]}